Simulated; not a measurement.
{"formula": "Na2In2Se3S", "space_group": "C2", "property": "phonon spectrum", "method": {"name": "harmonic phonons by finite displacements in r²SCAN+rVV10", "program": "Our DFT code for the forces and phonopy 4.13 for the interpolation, with our own scripts for the force constants and sums", "known_error": "In our tests of r²SCAN, 11 of 136 crystals with a measured structure had an imaginary mode, and in 7 crystals whose lowest mode was at 20i to 73i cm⁻¹, VASP's lay within 9 cm⁻¹ of it."}, "notes": ["The LO–TO splitting is from Born charges and ε∞ found by perturbation theory in our DFT code with r²SCAN.", "The optical frequencies at Γ are without the shift of the longitudinal modes.", "The zone's boundary is listed only where a wave doubles the cell.", "A negative frequency is an imaginary one.", "Wavevectors q are in the reciprocal axes of the conventional cell.", "The remaining notes are on the crystal's structure and ground state.", "The gap in r²SCAN+rVV10 is typically 20 to 30% too narrow, by our tests."], "caution": "Some of these results are doubtful; see the notes after them.", "values": {"has_imaginary_modes": true, "most_imaginary_frequency_cm-1": -13, "most_imaginary_at": "q = (1/2, 0, −1/2)", "highest_frequency_cm-1": 345, "optical_frequencies_at_gamma_cm-1": [58, 58, 73, 79, 83, 86, 109, 134, 137, 169, 169, 180, 182, 195, 200, 203, 207, 217, 222, 288, 319], "highest_longitudinal_frequency_at_gamma_cm-1": 345, "frequencies_at_zone_boundary_cm-1": {"q = (1, 0, 1/2)": [-9, 25, 38, 47, 62, 69, 82, 86, 86, 108, 136, 139, 149, 172, 180, 191, 199, 202, 207, 216, 226, 228, 287, 340], "q = (1/2, 1/2, 0)": [-1, 26, 40, 51, 59, 70, 76, 85, 92, 103, 135, 137, 152, 169, 180, 193, 197, 201, 209, 215, 226, 237, 294, 322], "q = (1, 0, 0)": [8, 22, 40, 45, 52, 58, 62, 67, 74, 82, 150, 155, 176, 179, 189, 193, 200, 204, 214, 218, 223, 225, 290, 326], "q = (1/2, 1/2, 1/2)": [21, 26, 39, 45, 58, 63, 67, 69, 100, 106, 138, 143, 174, 175, 182, 187, 198, 200, 206, 211, 224, 230, 288, 326], "q = (0, 0, 1/2)": [22, 26, 41, 45, 56, 74, 81, 84, 92, 94, 132, 136, 150, 176, 182, 191, 197, 204, 209, 221, 229, 235, 287, 322]}, "dispersion_cm-1": {"(ζ, 0, 0)": {"ζ = 0": [0, 0, 0, 58, 58, 73, 79, 83, 86, 110, 137, 158, 169, 169, 180, 182, 200, 201, 205, 215, 222, 225, 288, 328], "ζ = 1/6*": [-7, 15, 15, 57, 57, 71, 77, 82, 85, 108, 138, 158, 170, 170, 182, 183, 200, 201, 205, 215, 222, 224, 288, 328], "ζ = 1/4*": [-3, 19, 22, 55, 56, 69, 76, 80, 84, 107, 139, 157, 170, 171, 183, 184, 199, 202, 206, 216, 222, 224, 288, 327], "ζ = 1/2*": [19, 29, 41, 47, 49, 59, 68, 75, 78, 99, 143, 156, 173, 174, 187, 189, 198, 203, 210, 218, 223, 223, 289, 327], "ζ = 3/4*": [18, 27, 44, 46, 48, 54, 64, 68, 73, 89, 148, 155, 175, 177, 189, 192, 199, 204, 213, 219, 223, 224, 289, 326], "ζ = 1": [8, 22, 40, 45, 52, 58, 62, 67, 74, 82, 150, 155, 176, 179, 189, 193, 200, 204, 214, 218, 223, 225, 290, 326]}, "(0, ζ, 0)": {"ζ = 0": [0, 0, 0, 58, 58, 73, 79, 83, 87, 109, 134, 137, 169, 170, 182, 184, 195, 203, 204, 207, 217, 246, 305, 319], "ζ = 1/4*": [-2, 21, 43, 49, 54, 71, 80, 82, 91, 107, 134, 136, 161, 167, 179, 192, 193, 199, 208, 212, 221, 244, 303, 319], "ζ = 1/2*": [-7, 32, 35, 39, 61, 67, 76, 85, 95, 101, 137, 138, 153, 165, 182, 193, 196, 203, 210, 215, 226, 237, 297, 321], "ζ = 3/4*": [16, 23, 37, 45, 52, 53, 65, 74, 91, 92, 145, 148, 169, 171, 186, 189, 202, 207, 213, 216, 227, 228, 292, 324], "ζ = 1": [8, 22, 40, 45, 52, 58, 62, 67, 74, 82, 150, 155, 176, 179, 189, 193, 200, 204, 214, 218, 223, 225, 290, 326]}, "(0, 0, ζ)": {"ζ = 0": [0, 0, 0, 58, 58, 74, 79, 83, 86, 109, 137, 139, 169, 172, 180, 182, 198, 200, 203, 216, 222, 243, 288, 324], "ζ = 1/12*": [-5, 8, 16, 56, 59, 73, 79, 83, 86, 108, 137, 139, 166, 175, 181, 183, 198, 199, 205, 217, 222, 242, 288, 324], "ζ = 1/8*": [-4, 11, 24, 55, 58, 72, 79, 82, 86, 107, 137, 138, 164, 177, 181, 183, 198, 199, 206, 217, 222, 242, 288, 324], "ζ = 1/4*": [8, 20, 43, 52, 54, 69, 77, 83, 86, 103, 135, 137, 159, 179, 182, 186, 196, 202, 208, 220, 223, 240, 287, 323], "ζ = 3/8*": [13, 28, 44, 47, 56, 73, 78, 83, 88, 98, 133, 136, 153, 177, 182, 190, 197, 203, 209, 221, 226, 237, 287, 323], "ζ = 1/2": [22, 26, 41, 45, 56, 74, 81, 84, 92, 94, 132, 136, 150, 176, 182, 191, 197, 204, 209, 221, 229, 235, 287, 322]}}, "density_of_states": {"bin_width_cm-1": 20, "percent_of_modes": [3, 8, 10, 11, 5, 4, 5, 5, 8, 12, 12, 8, 0, 0, 4, 0, 4, 0], "percent_imaginary": 0.5}, "mean_frequency_cm-1": null, "zero_point_energy_meV_per_atom": null, "vibrational_entropy_J_per_K_mol_atoms": null, "isochoric_heat_capacity_J_per_K_mol_atoms": null}, "structure": {"cell": {"a": 11.921, "b": 6.788, "c": 6.721, "beta": 123.3}, "sites": [["Na", "4c", 0.1143, 0, 0.8552], ["In", "4c", 0.1234, 0.5148, 0.3775], ["Se", "2a", 0, 0.2973, 0], ["Se", "4c", 0.2501, 0.2641, 0.7202], ["S", "2b", 0, 0.7199, 0.5]], "relaxed_in": "r²SCAN+rVV10", "starting_structure": "a calculated one from the Open Quantum Materials Database"}, "ground_state": {"method": "r²SCAN+rVV10", "program": "our DFT code", "energy_above_hull_meV_per_atom": 49, "magnetic_order": "none"}, "notes_on_the_results": {"notes": ["The force constants are from frozen waves at 6 distinct wavevectors, on a superlattice that is at least 13 Å across. One more wave was calculated, where the interpolation was imaginary.", "There are imaginary modes at 3 of the 7 wavevectors that were calculated. The lowest calculated mode is 13i cm⁻¹ at q = (1/2, 0, −1/2). It has 48% of its kinetic energy on Se, 24% on In and 24% on Na. Na moves furthest. So the crystal would probably distort at 0 K, unless zero-point motion prevents it. Heat can make such a structure stable, which harmonic phonons can't show.", "The sums over the modes don't count as values, since they need every mode to be real. With every imaginary mode, which is 0.5% of all, taken as a real one of the same size, the sums over the zone give a mean frequency of 145 cm⁻¹, a zero-point energy of 26.9 meV per atom, and at 298 K an entropy of 40.7 and a heat capacity of 23.7 J/(K·mol of atoms). The lowest gap in the spectrum runs from 119 to 129 cm⁻¹.", "The dispersion's lines are in the reciprocal axes of the conventional cell, and run from Γ up to the wave that doubles the primitive cell. A point with * is interpolated, which is least sure for the lowest branches, and can make a real mode imaginary. At ζ = 0 the longitudinal modes have their shift for that direction. Here the interpolation may well make the lowest modes too soft."]}, "run_times": {"this_property": ["Our DFT code, r²SCAN+rVV10 single point (8 atoms, 128 k-points): 33 s on 4 vCPUs (Intel Xeon).", "Our DFT code, r²SCAN+rVV10 single point, 126 runs: from 6 s (8 atoms, 128 k-points) to 80 s (32 atoms, 32 k-points) on 16 vCPUs, summing to 45 min.", "Our DFT code, r²SCAN DFPT permittivity and Born charges with their ground state (8 atoms, 4×4×4 k-mesh, further k-points of its own for the field's response): 31 s on 16 vCPUs (Intel Xeon).", "phonopy, phonon spectrum and thermal properties from given force constants (8 atoms): 3 s on 4 vCPUs (AMD EPYC).", "phonopy, phonon density of states from given force constants (8 atoms): 2 s on 4 vCPUs (AMD EPYC).", "phonopy, phonon dispersion from given force constants (8 atoms): 1 s on 4 vCPUs (AMD EPYC).", "Together these used 12 vCPU-hours."]}}